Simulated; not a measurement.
{"material": "amorphous Ag₂₅Sb₁₄Ge₉Te₅₂", "nominal_atomic_percent": {"Ag": 25.0, "Ge": 9.0, "Sb": 14.0, "Te": 52.0}, "how_its_cells_were_made": "The learned potential PET-MAD-S 1.6 cooled 6 melts of about 100 atoms (starting temperature 1100 K) at 8.4 to 8.9 K/ps, under 1 GPa and with its pressure corrected to DFT's, to 45% of their starting temperature, and then to 300 K in a few ps. VASP, in r²SCAN+rVV10 without spin, then relaxed each glass's atoms and volume at 0 K. The melts were cooled under a load, which was chosen to bring six trial glasses near their measured densities. So fast a quench leaves more disorder than a real glass has, and the composition may really crystallise or unmix.", "cell": "Number 2 of 6. One cell's values scatter about the glass's.", "atoms_in_the_cell": {"Ag": 26, "Ge": 9, "Sb": 14, "Te": 53}, "structure": {"method": "A learned potential's quench, last relaxed in r²SCAN+rVV10 by our DFT code.", "cubic_cell_side_angstrom": 14.518, "positions_angstrom": {"Ag": [[0.39, 10.4, 11.36], [6.11, 8.44, 12.68], [1.75, 6.18, 10.04], [3.21, 4.97, 13.53], [2.86, 12.36, 8.3], [7.58, 5.72, 5.34], [2.37, 7.93, 5.17], [3.37, 4.71, 3.07], [14.17, 7.23, 13.86], [12.75, 14.22, 1.15], [0.02, 6.42, 5.03], [2.84, 8.72, 11.09], [9.36, 13.39, 6.56], [10.72, 0.8, 13.87], [12.0, 2.01, 9.62], [8.64, 3.35, 2.97], [14.5, 9.73, 5.25], [10.33, 7.36, 1.9], [1.58, 3.29, 10.53], [12.22, 10.25, 9.72], [2.5, 10.46, 3.87], [4.34, 7.8, 7.5], [11.47, 7.11, 9.74], [0.45, 4.47, 14.43], [6.5, 12.47, 10.22], [0.9, 0.09, 2.23]], "Ge": [[13.37, 0.77, 11.38], [5.28, 1.47, 11.66], [3.51, 0.47, 4.8], [9.51, 10.13, 9.49], [9.19, 0.85, 2.74], [0.43, 2.63, 5.81], [8.58, 5.96, 0.48], [2.83, 2.12, 8.62], [11.15, 10.96, 2.91]], "Sb": [[10.27, 8.86, 13.52], [5.06, 10.92, 4.56], [11.37, 4.31, 13.08], [3.13, 8.99, 1.42], [14.36, 10.11, 0.91], [10.41, 13.15, 9.86], [5.82, 8.11, 2.03], [10.54, 8.35, 6.04], [6.9, 12.03, 2.46], [3.74, 12.62, 12.9], [11.54, 4.18, 6.28], [8.05, 3.02, 9.23], [6.14, 2.31, 6.17], [5.5, 1.25, 1.18]], "Te": [[8.8, 9.86, 2.89], [12.65, 12.67, 11.5], [0.81, 0.07, 5.29], [2.98, 3.45, 6.02], [7.77, 11.53, 7.94], [4.33, 4.81, 10.88], [12.28, 10.42, 6.99], [14.4, 5.03, 11.72], [1.63, 6.81, 2.74], [2.1, 9.88, 7.16], [13.59, 3.92, 4.02], [1.18, 14.46, 8.43], [10.57, 4.32, 9.39], [9.13, 13.63, 0.77], [9.07, 3.28, 0.06], [5.92, 6.22, 14.49], [9.62, 1.04, 11.26], [6.8, 3.7, 12.05], [3.77, 13.81, 2.35], [11.89, 11.66, 0.48], [12.4, 5.68, 0.81], [2.36, 7.6, 13.58], [13.98, 3.37, 8.12], [11.81, 14.37, 7.81], [11.76, 0.64, 3.55], [1.49, 2.83, 1.92], [8.85, 1.77, 6.64], [0.36, 11.89, 3.04], [7.62, 13.97, 4.39], [12.62, 6.72, 7.05], [12.5, 8.73, 3.38], [5.19, 10.66, 14.27], [12.55, 8.53, 11.86], [11.62, 12.69, 4.89], [4.03, 11.24, 10.49], [9.92, 5.47, 4.14], [1.51, 0.53, 11.22], [7.19, 14.22, 12.19], [5.28, 0.99, 8.92], [8.32, 10.22, 11.95], [6.52, 9.17, 6.3], [5.17, 7.37, 10.22], [6.36, 4.8, 7.59], [5.17, 6.89, 4.5], [8.95, 7.74, 8.51], [13.31, 1.69, 13.86], [0.97, 12.02, 13.5], [9.29, 6.43, 12.43], [0.67, 8.67, 9.21], [4.7, 13.06, 6.36], [5.78, 3.33, 3.04], [3.22, 2.3, 14.25], [2.18, 5.86, 7.26]]}}, "density": {"method": "The volume that VASP's r²SCAN+rVV10 gave after the learned potential's quench.", "known_error": "It was about 4% under the measured density in 32 chalcogenide glasses and films.", "g_per_cm3": 6.47}, "thermal_conductivity": {"method": "Calculated by the harmonic theory of Allen and Feldman, in r²SCAN+rVV10 without spin, by our plane-wave PAW DFT code. That relaxed the cell's atoms again at its volume, to 0.003 eV/Å, and found its force constants by perturbation theory, at 420 eV and Γ. They were interpolated to 4×4×4 wavevectors. The long-ranged forces of the Born charges are left out in this cell, where the filled and empty levels at that k-point, which may be a defect's, lie within 0.5 eV, and the levels there are smeared by 0.05 eV. A mode's diffusivity sums its couplings to the others by the heat flux, and we gave that sum's delta function a Gaussian's standard deviation of 0.27 meV, which is four spacings of the lower half of the modes. The modes have Bose–Einstein statistics, and the structure is frozen at every temperature. Anharmonicity, the long free paths of sound waves, any electrons' heat and a film's interfaces are left out.", "known_error": "It usually reads low, and it failed its check on changes. For about 35 chalcogenide glasses and films at room temperature, it gave a median of about 0.75 of the measured value, and 0.6 to 1.15 for eight in ten. Most bulk selenides read about 0.7, as did Ge₂Sb₂Te₅, the best-measured film, while one laboratory's films and two Te-rich glasses mostly read high. It followed the changes among bulk Ge–Ga–Se glasses, but among like tellurides it did worse than assuming none. Other temperatures are unchecked, and many such glasses soften or crystallise below 600 K.", "at_300_k_w_per_m_k": 0.158, "along_x_y_and_z_at_300_k_w_per_m_k": [0.166, 0.148, 0.16], "by_temperature_w_per_m_k": {"100 K": 0.149, "150 K": 0.155, "200 K": 0.157, "250 K": 0.158, "300 K": 0.158, "400 K": 0.159, "500 K": 0.159, "600 K": 0.159}}, "run_times": ["r²SCAN+rVV10 relaxation, perturbation theory and Allen–Feldman sums in our DFT code (102 atoms): 4,323 s on 16 vCPUs (AMD EPYC)."]}